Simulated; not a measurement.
{"formula": "BaRhZn", "space_group": "P-6m2", "property": "Bader charges", "method": {"name": "r²SCAN, with Bader's analysis of the density", "program": "our DFT code", "known_error": "In our tests on over 100 crystals, our DFT code's and VASP's mean charges of an element differed by 0.01 e in the median, and by about 0.3 e at most, in perchlorates, where our DFT code's match a calculation with all the electrons."}, "notes": ["A Bader charge is not an oxidation state: in a salt it's usually smaller, and in an alloy it also counts how the atoms share the space.", "Our own script averages the atoms' charges, and gives any maximum of the density on a bond between two like atoms of a non-metal or metalloid to those atoms.", "Electrons between the atoms, as in an electride, count as an atom's unless the density has a maximum there."], "caution": "The crystal's structure or ground state is in some doubt; see the notes after the results.", "values": {"mean_charges_e": {"Ba": 1.21, "Rh": -1.08, "Zn": -0.13}, "mean_basin_volumes_Å3": {"Ba": 27.4, "Rh": 28.5, "Zn": 20.2}}, "structure": {"cell": {"a": 4.324, "c": 4.694}, "sites": [["Ba", "1a", 0, 0, 0], ["Rh", "1d", "1/3", "2/3", 0.5], ["Zn", "1f", "2/3", "1/3", 0.5]], "relaxed_in": "r²SCAN", "starting_structure": "a calculated one from the Alexandria database"}, "ground_state": {"method": "r²SCAN", "program": "our DFT code", "energy_above_hull_meV_per_atom": 73, "magnetic_order": "none"}, "notes_on_the_results": {"notes": ["The remaining notes are on the crystal's structure and ground state.", "Another structure of this formula, one from Alexandria in space group P4/nmm, lies 38 meV per atom below the crystal."]}, "run_times": {"this_property": ["Our DFT code, r²SCAN single point with Bader charges (3 atoms, 3,150 k-points): 32 s on 4 vCPUs (Intel Xeon)."]}}